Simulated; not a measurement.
{"formula": "K4MnS4", "space_group": "P4_2/nmc", "property": "relaxed structure and formation energy", "method": {"name": "r²SCAN+rVV10", "program": "dft"}, "notes": ["A learned potential took the relaxation's first steps, and DFT finished it. No distortion of lower symmetry was looked for, except any that an order of spins or orbitals brings, so the crystal may be unstable against one.", "The hull is built from a list of measured and predicted phases of these elements, in the same method. Most of those were relaxed by a learned potential and then loosely by DFT, which in a few left the potential's cell as it was.", "In our tests the cohesive energies of 22 transition metals missed by 0.4 eV per atom on average, and a compound carries its elements' errors in proportion.", "The formation energy is relative to bcc K, antiferromagnetic δ-Mn (lower in r²SCAN+rVV10 than its usual form) and orthorhombic S₈.", "Our list of phases has no other structure of this formula, so none was compared.", "r²SCAN+rVV10 can give a metal moments that are too large, or that the real one lacks, and can choose the wrong order."], "caution": "Some of these results are doubtful; see the notes after them.", "values": {"formation_energy_eV_per_atom": -1.191, "energy_above_hull_meV_per_atom": 57, "cohesive_energy_eV_per_atom": 3.35, "band_gap_eV": 0.0, "states_at_fermi_level_per_eV_per_atom": 0.19, "unenhanced_sommerfeld_coefficient_mJ_per_K2_per_mol_of_atoms": 0.45, "density_g_per_cm3": 2.23, "volume_Å3_per_atom": 28.13, "magnetic_order": "ferromagnetic", "kind_of_order_is_decided_in_this_method": true, "net_moment_μB_per_formula_unit": 3.0, "dimensions_of_bonding": 3, "is_polar": false, "nearest_neighbours_Å": {"Mn–S": 2.19, "K–S": 3.2}, "neighbours": {"K": "6 S at 3.20 to 3.44 Å and 1 Mn at 3.30 Å [KS₆ octahedron, angles 63 to 104°]", "Mn": "4 S at 2.19 Å [MnS₄ tetrahedron, angles 106 to 117°]", "S": "1 Mn at 2.19 Å and 6 K at 3.20 to 3.44 Å"}, "shortest_distances_of_other_pairs_Å": {"K–K": 3.96}, "lowest_mixture_of_other_formulas": [{"formula": "K2MnS2", "space_group": "Ibam", "share_of_atoms": 0.556, "formation_energy_eV_per_atom": -1.351, "structure_is_from": "the Materials Project"}, {"formula": "K2S2", "space_group": "P-62m", "share_of_atoms": 0.444, "formation_energy_eV_per_atom": -1.119, "structure_is_from": "the Materials Project"}], "energy_above_that_mixture_meV_per_atom": 57}, "structure": {"origin_choice": 2, "cell": {"a": 8.795, "c": 6.544}, "sites": [["K", "8g", 0.25, 0.0252, 0.5934], ["Mn", "2a", 0.75, 0.25, 0.75], ["S", "8g", 0.25, 0.5371, 0.0751]], "relaxed_in": "r²SCAN+rVV10", "before_relaxation": {"source": "a calculated one from the Alexandria database", "space_group": "P4_2/nmc", "origin_choice": 2, "cell": {"a": 8.922, "c": 6.656}, "sites": [["K", "8g", 0.25, 0.0241, 0.5918], ["Mn", "2a", 0.75, 0.25, 0.75], ["S", "8g", 0.25, 0.5397, 0.0762]]}}, "notes_on_the_results": {"notes": ["The states at the Fermi level are averaged over about 0.1 eV. Its bands overlap so little that this average may be what gives it most of them, so they and the Sommerfeld coefficient are only rough.", "The relaxed crystal is itself among the listed phases, one from Alexandria.", "A distortion to a lower symmetry strains the crystal by up to 2.0% and shifts atoms by up to 0.07 Å, which is averaged out in the structure that is given. Before that averaging, Mn has 4 S (2 at 2.18 and 2 at 2.21 Å).", "It has no gap, as the valence and conduction bands overlap, by at least 0.11 eV.", "Its bands, in r²SCAN+rVV10, touch or overlap only slightly, and that functional can close a real gap."], "on_the_method": {"known_error": "On compounds with a large volume per atom in our tests, it missed measured formation enthalpies by 0.06 eV per atom and volumes by 1.7% on average. Its competing phases and elements may have used any of our builds. Put on one zero, their energies agreed within 0.13 meV per atom in nine of ten, but about one magnetic run in fifty ended in another state."}}, "run_times": {"relaxation_and_ground_state": ["The learned potential PET-OMat, first guess at the structure, which DFT may not use (18 atoms): 9 s on 4 vCPUs (AMD EPYC).", "r²SCAN+rVV10 single point, 2 runs (18 atoms): 25 s (16 k-points, spin-polarised) and 26 s (96 k-points, light settings) on 4 vCPUs (Intel Xeon).", "r²SCAN+rVV10 single point, 20 runs (spin-polarised): from 5 s (18 atoms, 54 k-points, light settings) to 4.4 min (72 atoms, 64 k-points) on 16 vCPUs, summing to 14 min.", "r²SCAN+rVV10 relaxation, 4 runs (spin-polarised): from 28 s (36 atoms, 54 k-points, 6 steps) to 7.8 min (72 atoms, 24 k-points, 13 steps) on 16 vCPUs, summing to 10 min.", "r²SCAN+rVV10 single point with band energies, 5 runs (18 atoms, 200 k-points, spin-polarised): from 31 s (bands at 17 k-points) to 95 s (bands at 114 k-points) on 16 vCPUs (Intel Xeon), summing to 4.8 min.", "Together these used 7.7 vCPU-hours."]}}